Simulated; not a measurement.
{"formula": "HfGeTe", "space_group": "P4/nmm", "property": "phonon-limited electrical resistivity", "method": {"name": "Harmonic phonons and their coupling to the electrons by linear response in r²SCAN, without spin–orbit coupling, and then the Boltzmann equation, whose result our own script scales to the converged plasma energy", "program": "dft", "known_error": "In our tests it gave 0.35 to 1.6 times the measured resistivities of 37 compounds, and typically 0.85 times."}, "notes": ["The mesh of phonons stands for a supercell 11 Å wide. The electrons' smearing of 0.4 eV, with which the phonons were calculated, can hide a weak charge-density wave. For the sums over the Fermi surface, the phonons and their coupling were interpolated onto a much denser mesh.", "The resistivity that is given without an axis is the inverse of the conductivity's mean over directions, the mean free path is a mean too, and the plasma energy a root mean square.", "In our tests on 20 superconductors, λ in r²SCAN was typically 1.5 times the value inferred from experiment."], "caution": "Some of these results are doubtful; see the notes after them.", "structure": {"origin_choice": 2, "cell": {"a": 3.721, "c": 9.908}, "sites": [["Hf", "2c", 0.25, 0.25, 0.214], ["Ge", "2a", 0.75, 0.25, 0], ["Te", "2c", 0.25, 0.25, 0.6526]], "relaxed_in": "r²SCAN+rVV10", "starting_structure": "a calculated one from the Materials Project"}, "values": {"resistivity_300K_microohm_cm": 16, "resistivity_by_axis_300K_microohm_cm": {"a": 11, "c": 190}, "resistivity_rise_300K_percent_per_K": 0.37, "resistivity_77K_microohm_cm": 2.4, "resistivity_of_8nm_wire_along_best_of_three_axes_300K_microohm_cm": 34, "current_weighted_mean_free_path_300K_nm": 18, "drude_lifetime_300K_fs": 22, "electronic_thermal_conductivity_by_wiedemann_franz_300K_W_per_m_K": 45, "plasma_energy_eV": 3.7, "plasma_energy_by_axis_eV": {"a": 4.4, "c": 1.0}, "root_mean_square_fermi_speed_1e6_m_per_s": 0.79, "states_of_both_spins_at_fermi_level_per_eV_per_atom": 0.2, "electron_phonon_coupling_lambda": 0.18, "transport_electron_phonon_coupling": 0.2, "phonon_energy_below_which_half_of_the_transport_coupling_lies_meV": 19, "phonon_energy_below_which_half_of_the_resistivity_at_77K_lies_meV": 16}, "ground_state": {"method": "r²SCAN+rVV10", "program": "dft", "energy_above_hull_meV_per_atom": 0, "magnetic_order": "none"}, "notes_on_the_results": {"notes": ["The values aren't for the structure given, but for the one to which it relaxes again in r²SCAN without dispersion forces, where its volume is 3.8% larger and its cell's proportions change by 3%.", "In μΩ cm, the resistivity is 1207 times the transport coupling, λ_tr, over the square of the plasma energy in eV, times 0.95 for how fully 300 K excites the phonons, and times 0.96 for the rest: the current favours the states that scatter least, and the bands change within kT of the Fermi level. The rise with temperature and the value at 77 K are by Ziman's formula, which at 77 K lay 10 to 80% above the full Boltzmann equation in our tests.", "The wire is a square one along a, the best of three directions at right angles, whose walls scatter every electron diffusely. Wires in other directions may differ: in our two tests on cubic metals, they gave up to 7% more in NiAl, and about twice as much in ReO₃.", "The mean free path isn't scaled to the converged plasma energy, and its convergence with the mesh for the Fermi surface wasn't checked. With an eighth of the points on the mesh for the Fermi surface, the resistivity comes out 2% lower, and changes by up to 3% along single directions, and the wire's differs by 1%. The full mesh's density of states is within 3% of the converged one. The phonons' own mesh wasn't refined. At q = (0.5, 0, 0), q = (0.5, 0, 0.5), q = (0.5, 0.5, 0) and q = (0.5, 0.5, 0.5) in the reciprocal axes of the cell that is given, where a distortion would double the primitive cell, the phonons are merely interpolated, so an instability there could be missed."]}, "run_times": {"this_property": ["r²SCAN single point (6 atoms, 72 k-points): 7 s on 4 vCPUs (Intel Xeon).", "r²SCAN relaxation (6 atoms, 294 k-points, 7 steps): 26 s on 4 vCPUs (Intel Xeon).", "r²SCAN relaxation (6 atoms, 600 k-points, 6 steps): 13 s on 16 vCPUs (Intel Xeon).", "r²SCAN DFPT electron–phonon coupling with its ground state, Boltzmann resistivity and Eliashberg equations (6 atoms, 486 k-points, 18-point q-mesh, 9,216-point fine k- and q-mesh): 13 min on 60 vCPUs (Intel Xeon).", "Together these used 13 vCPU-hours."]}}